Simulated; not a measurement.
{"film": "amorphous In–Ga–Zn oxide (In:Ga:Zn = 2:3:1)", "defect": "one added F", "series": "Added F atoms in amorphous In–Ga–Zn oxide (In:Ga:Zn = 2:3:1), from site to site", "method": "Plane-wave PAW DFT in our DFT code, at the one k-point (¼, ¼, ¼) and at the film's own fixed lattice. r²SCAN found the structures, with the middle of a smooth cutoff at 330 eV in the searches and then at 540 eV. HSE06, DD-PBE0 and HISS are single points at those structures, at 510 eV. DD-PBE0 has 1/ε∞ = 0.282 of exact exchange, by the film's calculated ε∞, and HISS is a double range-separated hybrid. An even number of electrons was relaxed without spin, and then tested for a lower magnetic state in r²SCAN, but not in the hybrids. \"HSE06, relaxed\" is no single point, but has each structure converged again in HSE06. At each charge DFT relaxed starting structures about the site. Where a first round of those gave a form of the wanted sort, with an even number of electrons, a learned potential proposed more. The lowest form of that sort was taken, which needn't be the lowest in the cell. Where hops were searched, it then settled, step by step, into any lower minimum that it reaches with its charge kept, either over less than 0.2 eV or, if that minimum is no hop away, by a way no higher than its lowest hop. The film wasn't annealed about it. Only the ion F⁻ was searched, between the film's atoms or in the place of an O that it pushes out. The first starts lay within about 3.5 Å of the chosen O, and were followed wherever they relaxed to. A formation energy has the Fermi level at the same method's conduction edge, counts F from ½F₂ at rest, and has Kumagai and Oba's correction for a charge's images. The edges are from a 2×2×2 mesh through Γ. Electrons that spread over more than a quarter of the atoms are the band's, and give no value. Atoms' charges and spins, lengths and harmonic wavenumbers are r²SCAN's, the last with all but the defect's own atoms held. A free energy adds the ideal gases, those atoms' modes and an O₂'s spin states, less the chosen O's three modes for each O of the film that those atoms include or replace, and no other change in the film's vibrations or edges. To see whether the glass itself had relaxed, each of r²SCAN's forms was undone and relaxed, which can miss a gain. A form one hop away wasn't, and may include one. It's the end of a hop that was recorded, and others may end lower. In, Ga and Zn count as bonded to O, F or N within 2.65, 2.35 and 2.5 Å, and to Cl within 0.35 more. Two anions are bonded within 2.1 Å, or 2.3 with Cl. A metal's count of O leaves out an added O₂. Its bond to O is broken or made if it passes that length by 0.15 Å on both sides. Coordinates are in Å from the middle of the defect's anions, or from the O that has most of a lone hole, as are a form's distances to the chosen site and to other forms. The film's change leaves out any atom that is added or taken out, with its bonds.", "film's_making": "The film is modelled by 8 cubic, periodic and stoichiometric cells of 174 atoms, with no surface and no hydrogen of their own. A learned potential cooled each from a melt, at 10 K/ps from 1,900 to 700 K, at no pressure. r²SCAN relaxed the cells to zero pressure, though a cube keeps a shear stress of about 1 GPa, and aged them: it put a vacancy (neutral, and +2) or a proton at each O, or a hydride beside each metal atom, relaxed, undid that and relaxed again, and kept any form that was over 0.04 eV lower with no O–O or metal–metal bond. A wider search can still find lower ones. A sputtered or ALD film isn't made so, and its structure may differ.", "known_errors": "At 30 sites of ten such defects in three compositions, r²SCAN's search was repeated with up to twice the starts and other random shakes. Of their 55 forms, 51 kept their energy within 0.05 eV. The other four differed by 0.3 to 0.5 eV (20 to 35% of r²SCAN's mean gap), two each way, so a search can miss a lower form. In cells four times as large, relaxed again in r²SCAN at the lower cutoff and with no new search, 55 formation energies moved by 0.13 eV, and 39 levels by 0.12 (root mean squares; both about 9% of that gap). Those of charged added O, of two holes and of two trapped electrons moved by up to 0.5. At the same structures, 16 r²SCAN levels differed in VASP by 0.04 eV, and 47 formation energies by 0.08 (root mean squares; 3 and 6% of that gap).", "lab_check": "No energy or level of this defect in an amorphous film was compared with a measurement, so those and their trends with composition are unchecked. In crystals, the enthalpies of making ZnF₂ and GaF₃ from their metals' oxides and F₂, with O₂ given off, were compared with measured ones, at 298 K and with r²SCAN's harmonic modes. HSE06's were 2.5% off (0.05 eV for each F; a root mean square), within our bar of 0.2 eV, r²SCAN's and DD-PBE0's 3%, and HISS's 6%. HSE06's gap of amorphous InGaZnO₄ is 21% under measured ones, and DD-PBE0's and HISS's are 8 to 9% over.", "cell": {"atoms": "In24 Ga36 Zn12 O102", "side_Å": 13.13, "film's_density_g/cm³": 5.81}, "site": "cell 6, site 72, an O that was chosen at random, apart from its cell's others", "cell's_gap_eV": {"r²SCAN": 1.62, "HSE06": 2.73, "DD-PBE0": 3.75, "HISS": 3.71, "HSE06, relaxed": 2.79}, "calculated_static_permittivity_in_the_correction": 12.9, "charges": [{"charge": "−1", "starting_structures": "45", "it_is": "a fluoride ion", "its_anions": [{"atom": "F", "its_metals_(and_how_many_O_each_has)": "Zn at 1.99 Å (4 O), In at 2.22 Å (6 O)", "Bader_charge_e": -0.79}], "from_the_chosen_site_Å": 2.97, "film's_change": {"furthest_move": "Ga by 0.35 Å", "bonds_made": "1 Ga–O"}, "atoms_within_3.5_Å_xyz": "F 0.00 0.00 0.00; Zn -0.29 -0.68 1.85; In 1.11 1.86 0.47; O -0.41 1.32 2.10; O 0.45 -2.45 1.21; O 2.73 0.52 0.57; Ga -1.88 1.92 1.06; O 1.83 1.68 -1.49; O -0.72 2.90 0.01; O -3.00 0.89 0.03; Zn 2.18 -2.31 0.14; O 2.64 -1.46 -1.57; Ga 3.11 0.40 -1.30; O -2.11 -0.98 2.59", "its_own_atoms'_wavenumbers_cm⁻¹": [354, 306, 170], "formation_energy_eV": {"r²SCAN": -3.08, "HSE06": -3.07, "DD-PBE0": -3.55, "HISS": -3.71, "HSE06, relaxed": -3.11}, "of_which_the_images'_correction_in_r²SCAN_eV": 0.11, "to_add_for_a_free_energy_eV": {"against": "1 bar of F₂", "100 °C": 0.32, "250 °C": 0.44}}], "note_on_the_runs": "A run of rough relaxations has up to four, with the time of all and the steps of the longest.", "run_times": ["rough r²SCAN relaxations of a search, in our DFT code, 14 runs (174 to 175 atoms): 66 to 1,502 s each on 4 vCPUs (AMD EPYC, Intel Xeon).", "relaxations with a learned potential, and not DFT (175 atoms): 6 s on one shared H100.", "r²SCAN relaxation and single point, in our DFT code, 2 runs (174 to 175 atoms): 164 to 220 s each on 8 vCPUs (AMD EPYC).", "single points in HSE06, DD-PBE0, HISS, with the search for lower states, in our DFT code, 2 runs (174 to 175 atoms): 44 to 59 s each on one H100.", "HSE06 relaxation and single point, in our DFT code, 2 runs (174 to 175 atoms): 26 to 30 s each on one H100.", "r²SCAN force constants by finite differences, in our DFT code, 2 runs (174 to 175 atoms): 220 to 303 s each on 8 vCPUs (AMD EPYC, Intel Xeon).", "the molecule F₂ in each method, with its modes, in our DFT code (2 atoms): 118 s on 8 vCPUs (AMD EPYC).", "single points in r²SCAN, HSE06, DD-PBE0, HISS, with the search for lower states, in our DFT code (174 atoms): 141 s on one H100.", "single points in HSE06, with the search for lower states, in our DFT code (174 atoms): 43 s on one H100."]}